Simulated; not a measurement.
{"material": "amorphous Dy₀.₉Al₀.₁O₀.₉₁N₀.₃₉ on GaN", "family": "amorphous insulators on GaN and silicon carbide", "design": {"channel": "GaN", "host": "Dy", "guest": "Al", "share": 0.1, "nitrogen": 0.3}, "what": "one periodic stack of partly crystallised Dy₀.₉Al₀.₁O₀.₉₁N₀.₃₉ and GaN(0001), with two interfaces", "formula": "Al5Dy42Ga120H18N141O48", "method": "Quenched from the melt with the learned potential PET-MAD, and partly relaxed in r²SCAN (our DFT code) with the channel's inner planes held. The barriers use this stack's line-up, HSE06 edges for the channel, and dielectric-dependent PBE0 edges for the vibrating glass. The channel is two mirrored halves, whose backs are capped with hydrogen and face each other across a gap.", "check_against_measurements": {"summary": "Barriers for holes were compared with 18 photoemission values from three groups, mostly of simple oxides on GaN. A change of insulator within one group's values was 0.63 eV off, against 1.03 eV for predicting no change, but among the metal oxides alone it was hardly better than predicting no change. Barriers for electrons failed the same check (1.6 eV off, no better than no change), and oxynitrides, the interface's own dipole and the other properties are unchecked.", "properties": {"barrier for holes": {"bar": "missed, with an error in a change of 0.63 eV, where 0.5 was allowed and predicting no change gives 1.03", "least_change_taken_as_resolved": "0.65 eV"}}, "failed": {"barrier for electrons": "an error in a change of 1.63 eV, against a bar of 0.50 and 1.60 for predicting no change"}}, "known_limit": "Against 12 measured cases on GaN and SiC, ten of this method's conduction edges were within about 0.8 eV, as often high as low. MgO's was about 3 eV too low, and that of an oxide of Al and Ti 1.5 eV too high. So a change in the barrier for electrons between insulators was no better than predicting none. Where our DFT code holds a lanthanide's 4f shell in the core, it uses pslibrary's PAW files with an added f projector. That projector was set by agreement with VASP, so a repeat in VASP isn't wholly independent.", "caveats": ["The learned potential treated Dy as Y. DFT has Dy with its 4f shell in the core, so the edges leave out any 4f levels.", "By our own rule, a cell is partly crystallised if its cations' strongest Bragg peak is over half a perfect crystal's. Glassy ones have 0.15 to 0.4 of it, and some lie between.", "The hybrid's gaps of these glasses can miss those of real films by about 2 eV either way. Silica's is 9.9 eV against a measured 8.9 (Afanas'ev and Stesmans, 2000), and MgO's barriers on GaN are 2.3 eV for holes and 0.1 for electrons, against a measured 1.2 and 2.8 (Supardan and colleagues, 2019)."], "quench_ps": 13.8, "partly_crystallised": true, "strongest_bragg_peak_of_the_cations": 0.513, "barriers_ev": {"electrons": 1.073, "holes": -0.734}, "r2scan_gap_at_one_k_point_ev": 1.285, "largest_force_left_ev_angstrom": 0.103, "structure_from_learned_potential": {"lattice_angstrom": [[9.567, 5.524, 0.0], [-9.567, 5.524, 0.0], [0.0, 0.0, 47.983]], "sites_fractional": [["Ga", 0.0216, 0.5115, 0.588], ["Ga", 0.1697, 0.8543, 0.5896], ["Ga", 0.9857, 0.9846, 0.5834], ["Ga", 0.1585, 0.3285, 0.5768], ["Ga", 0.3352, 0.6751, 0.5805], ["Ga", 0.331, 0.1843, 0.5849], ["Ga", 0.5103, 0.5132, 0.5847], ["Ga", 0.6947, 0.8477, 0.5901], ["Ga", 0.5033, 0.0063, 0.5789], ["Ga", 0.6707, 0.3485, 0.5884], ["Ga", 0.8439, 0.693, 0.584], ["Ga", 0.8345, 0.1741, 0.5845], ["N", 0.174, 0.6845, 0.5724], ["N", 0.3389, 0.0158, 0.5732], ["N", 0.1556, 0.1599, 0.57], ["N", 0.3316, 0.5016, 0.5731], ["N", 0.505, 0.8385, 0.572], ["N", 0.505, 0.344, 0.5721], ["N", 0.6668, 0.6736, 0.5701], ["N", 0.8338, 0.0132, 0.5701], ["N", 0.6678, 0.1787, 0.5725], ["N", 0.8448, 0.5132, 0.5753], ["N", 0.016, 0.8402, 0.5678], ["N", 0.9987, 0.3406, 0.5697], ["Ga", 0.1653, 0.6694, 0.5311], ["Ga", 0.3308, 0.0002, 0.5311], ["Ga", 0.1646, 0.1629, 0.5294], ["Ga", 0.3352, 0.5011, 0.5295], ["Ga", 0.5031, 0.834, 0.5304], ["Ga", 0.5019, 0.3348, 0.5311], ["Ga", 0.6676, 0.6686, 0.5305], ["Ga", 0.8326, 0.0005, 0.5306], ["Ga", 0.6685, 0.1702, 0.5306], ["Ga", 0.8353, 0.5026, 0.5326], ["Ga", 0.0019, 0.8335, 0.5292], ["Ga", 0.9974, 0.334, 0.5294], ["N", 0.0, 0.5, 0.5173], ["N", 0.1667, 0.8333, 0.5173], ["N", 0.0, 0.0, 0.5173], ["N", 0.1667, 0.3333, 0.5173], ["N", 0.3333, 0.6667, 0.5173], ["N", 0.3333, 0.1667, 0.5173], ["N", 0.5, 0.5, 0.5173], ["N", 0.6667, 0.8333, 0.5173], ["N", 0.5, 0.0, 0.5173], ["N", 0.6667, 0.3333, 0.5173], ["N", 0.8333, 0.6667, 0.5173], ["N", 0.8333, 0.1667, 0.5173], ["Ga", 0.0, 0.5, 0.4765], ["Ga", 0.1667, 0.8333, 0.4765], ["Ga", 0.0, 0.0, 0.4765], ["Ga", 0.1667, 0.3333, 0.4765], ["Ga", 0.3333, 0.6667, 0.4765], ["Ga", 0.3333, 0.1667, 0.4765], ["Ga", 0.5, 0.5, 0.4765], ["Ga", 0.6667, 0.8333, 0.4765], ["Ga", 0.5, 0.0, 0.4765], ["Ga", 0.6667, 0.3333, 0.4765], ["Ga", 0.8333, 0.6667, 0.4765], ["Ga", 0.8333, 0.1667, 0.4765], ["N", 0.1667, 0.6667, 0.4631], ["N", 0.3333, 1.0, 0.4631], ["N", 0.1667, 0.1667, 0.4631], ["N", 0.3333, 0.5, 0.4631], ["N", 0.5, 0.8333, 0.4631], ["N", 0.5, 0.3333, 0.4631], ["N", 0.6667, 0.6667, 0.4631], ["N", 0.8333, 1.0, 0.4631], ["N", 0.6667, 0.1667, 0.4631], ["N", 0.8333, 0.5, 0.4631], ["N", 0.0, 0.8333, 0.4631], ["N", 1.0, 0.3333, 0.4631], ["Ga", 0.1667, 0.6667, 0.4224], ["Ga", 0.3333, 1.0, 0.4224], ["Ga", 0.1667, 0.1667, 0.4224], ["Ga", 0.3333, 0.5, 0.4224], ["Ga", 0.5, 0.8333, 0.4224], ["Ga", 0.5, 0.3333, 0.4224], ["Ga", 0.6667, 0.6667, 0.4224], ["Ga", 0.8333, 1.0, 0.4224], ["Ga", 0.6667, 0.1667, 0.4224], ["Ga", 0.8333, 0.5, 0.4224], ["Ga", 0.0, 0.8333, 0.4224], ["Ga", 1.0, 0.3333, 0.4224], ["N", 0.0, 0.5, 0.409], ["N", 0.1667, 0.8333, 0.409], ["N", 0.0, 0.0, 0.409], ["N", 0.1667, 0.3333, 0.409], ["N", 0.3333, 0.6667, 0.409], ["N", 0.3333, 0.1667, 0.409], ["N", 0.5, 0.5, 0.409], ["N", 0.6667, 0.8333, 0.409], ["N", 0.5, 0.0, 0.409], ["N", 0.6667, 0.3333, 0.409], ["N", 0.8333, 0.6667, 0.409], ["N", 0.8333, 0.1667, 0.409], ["Ga", 0.0, 0.5, 0.3682], ["Ga", 0.1667, 0.8333, 0.3682], ["Ga", 0.0, 0.0, 0.3682], ["Ga", 0.1667, 0.3333, 0.3682], ["Ga", 0.3333, 0.6667, 0.3682], ["Ga", 0.3333, 0.1667, 0.3682], ["Ga", 0.5, 0.5, 0.3682], ["Ga", 0.6667, 0.8333, 0.3682], ["Ga", 0.5, 0.0, 0.3682], ["Ga", 0.6667, 0.3333, 0.3682], ["Ga", 0.8333, 0.6667, 0.3682], ["Ga", 0.8333, 0.1667, 0.3682], ["N", 0.1667, 0.6667, 0.3549], ["N", 0.3333, 1.0, 0.3549], ["N", 0.1667, 0.1667, 0.3549], ["N", 0.3333, 0.5, 0.3549], ["N", 0.5, 0.8333, 0.3549], ["N", 0.5, 0.3333, 0.3549], ["N", 0.6667, 0.6667, 0.3549], ["N", 0.8333, 1.0, 0.3549], ["N", 0.6667, 0.1667, 0.3549], ["N", 0.8333, 0.5, 0.3549], ["N", 0.0, 0.8333, 0.3549], ["N", 1.0, 0.3333, 0.3549], ["H", 0.3333, 1.0, 0.3336], ["H", 0.1667, 0.1667, 0.3336], ["H", 0.3333, 0.5, 0.3336], ["H", 0.5, 0.8333, 0.3336], ["H", 0.6667, 0.6667, 0.3336], ["H", 0.6667, 0.1667, 0.3336], ["H", 0.8333, 0.5, 0.3336], ["H", 0.0, 0.8333, 0.3336], ["H", 1.0, 0.3333, 0.3336], ["Ga", 0.0012, 0.4948, 0.9968], ["Ga", 0.1715, 0.8284, 0.9994], ["Ga", 0.0005, 0.9955, 0.0066], ["Ga", 0.1606, 0.3196, 0.9971], ["Ga", 0.3408, 0.6539, 0.9996], ["Ga", 0.3319, 0.1621, 0.9983], ["Ga", 0.4877, 0.513, 0.9995], ["Ga", 0.6721, 0.8286, 0.0008], ["Ga", 0.4982, 0.9942, 0.0014], ["Ga", 0.6628, 0.3357, 0.9996], ["Ga", 0.828, 0.6574, 0.9965], ["Ga", 0.8306, 0.1639, 0.0091], ["N", 0.172, 0.6622, 0.012], ["N", 0.3337, 0.9978, 0.0135], ["N", 0.1673, 0.16, 0.0138], ["N", 0.3153, 0.482, 0.0158], ["N", 0.5045, 0.8313, 0.0134], ["N", 0.4931, 0.3372, 0.0113], ["N", 0.6679, 0.6624, 0.0137], ["N", 0.8351, 0.9984, 0.0156], ["N", 0.6628, 0.1653, 0.0133], ["N", 0.8345, 0.4972, 0.0125], ["N", 0.9993, 0.826, 0.0118], ["N", 0.9992, 0.3287, 0.0134], ["Ga", 0.1677, 0.6655, 0.0532], ["Ga", 0.3326, 0.9999, 0.0541], ["Ga", 0.1691, 0.1688, 0.0546], ["Ga", 0.3315, 0.4979, 0.055], ["Ga", 0.4999, 0.8323, 0.0542], ["Ga", 0.4984, 0.3346, 0.053], ["Ga", 0.667, 0.665, 0.054], ["Ga", 0.8326, 0.9981, 0.0566], ["Ga", 0.664, 0.1671, 0.0552], ["Ga", 0.8342, 0.5001, 0.0531], ["Ga", 0.9995, 0.8296, 0.0542], ["Ga", 0.0037, 0.3365, 0.0545], ["N", 0.0, 0.5, 0.0675], ["N", 0.1667, 0.8333, 0.0675], ["N", 0.0, 0.0, 0.0675], ["N", 0.1667, 0.3333, 0.0675], ["N", 0.3333, 0.6667, 0.0675], ["N", 0.3333, 0.1667, 0.0675], ["N", 0.5, 0.5, 0.0675], ["N", 0.6667, 0.8333, 0.0675], ["N", 0.5, 0.0, 0.0675], ["N", 0.6667, 0.3333, 0.0675], ["N", 0.8333, 0.6667, 0.0675], ["N", 0.8333, 0.1667, 0.0675], ["Ga", 0.0, 0.5, 0.1083], ["Ga", 0.1667, 0.8333, 0.1083], ["Ga", 0.0, 0.0, 0.1083], ["Ga", 0.1667, 0.3333, 0.1083], ["Ga", 0.3333, 0.6667, 0.1083], ["Ga", 0.3333, 0.1667, 0.1083], ["Ga", 0.5, 0.5, 0.1083], ["Ga", 0.6667, 0.8333, 0.1083], ["Ga", 0.5, 0.0, 0.1083], ["Ga", 0.6667, 0.3333, 0.1083], ["Ga", 0.8333, 0.6667, 0.1083], ["Ga", 0.8333, 0.1667, 0.1083], ["N", 0.1667, 0.6667, 0.1216], ["N", 0.3333, 1.0, 0.1216], ["N", 0.1667, 0.1667, 0.1216], ["N", 0.3333, 0.5, 0.1216], ["N", 0.5, 0.8333, 0.1216], ["N", 0.5, 0.3333, 0.1216], ["N", 0.6667, 0.6667, 0.1216], ["N", 0.8333, 1.0, 0.1216], ["N", 0.6667, 0.1667, 0.1216], ["N", 0.8333, 0.5, 0.1216], ["N", 0.0, 0.8333, 0.1216], ["N", 1.0, 0.3333, 0.1216], ["Ga", 0.1667, 0.6667, 0.1624], ["Ga", 0.3333, 1.0, 0.1624], ["Ga", 0.1667, 0.1667, 0.1624], ["Ga", 0.3333, 0.5, 0.1624], ["Ga", 0.5, 0.8333, 0.1624], ["Ga", 0.5, 0.3333, 0.1624], ["Ga", 0.6667, 0.6667, 0.1624], ["Ga", 0.8333, 1.0, 0.1624], ["Ga", 0.6667, 0.1667, 0.1624], ["Ga", 0.8333, 0.5, 0.1624], ["Ga", 0.0, 0.8333, 0.1624], ["Ga", 1.0, 0.3333, 0.1624], ["N", 0.0, 0.5, 0.1757], ["N", 0.1667, 0.8333, 0.1757], ["N", 0.0, 0.0, 0.1757], ["N", 0.1667, 0.3333, 0.1757], ["N", 0.3333, 0.6667, 0.1757], ["N", 0.3333, 0.1667, 0.1757], ["N", 0.5, 0.5, 0.1757], ["N", 0.6667, 0.8333, 0.1757], ["N", 0.5, 0.0, 0.1757], ["N", 0.6667, 0.3333, 0.1757], ["N", 0.8333, 0.6667, 0.1757], ["N", 0.8333, 0.1667, 0.1757], ["Ga", 0.0, 0.5, 0.2165], ["Ga", 0.1667, 0.8333, 0.2165], ["Ga", 0.0, 0.0, 0.2165], ["Ga", 0.1667, 0.3333, 0.2165], ["Ga", 0.3333, 0.6667, 0.2165], ["Ga", 0.3333, 0.1667, 0.2165], ["Ga", 0.5, 0.5, 0.2165], ["Ga", 0.6667, 0.8333, 0.2165], ["Ga", 0.5, 0.0, 0.2165], ["Ga", 0.6667, 0.3333, 0.2165], ["Ga", 0.8333, 0.6667, 0.2165], ["Ga", 0.8333, 0.1667, 0.2165], ["N", 0.1667, 0.6667, 0.2298], ["N", 0.3333, 1.0, 0.2298], ["N", 0.1667, 0.1667, 0.2298], ["N", 0.3333, 0.5, 0.2298], ["N", 0.5, 0.8333, 0.2298], ["N", 0.5, 0.3333, 0.2298], ["N", 0.6667, 0.6667, 0.2298], ["N", 0.8333, 1.0, 0.2298], ["N", 0.6667, 0.1667, 0.2298], ["N", 0.8333, 0.5, 0.2298], ["N", 0.0, 0.8333, 0.2298], ["N", 1.0, 0.3333, 0.2298], ["H", 0.3333, 1.0, 0.2511], ["H", 0.1667, 0.1667, 0.2511], ["H", 0.3333, 0.5, 0.2511], ["H", 0.5, 0.8333, 0.2511], ["H", 0.6667, 0.6667, 0.2511], ["H", 0.6667, 0.1667, 0.2511], ["H", 0.8333, 0.5, 0.2511], ["H", 0.0, 0.8333, 0.2511], ["H", 1.0, 0.3333, 0.2511], ["Dy", 0.1876, 0.7081, 0.6486], ["Dy", 0.9547, 0.6503, 0.7048], ["Dy", 0.8046, 0.9704, 0.8943], ["O", 0.9252, 0.0569, 0.723], ["Dy", 0.2518, 0.8416, 0.8181], ["O", 0.5028, 0.6257, 0.7153], ["Dy", 0.1668, 0.6521, 0.7498], ["Dy", 0.7877, 0.4956, 0.8679], ["Dy", 0.2487, 0.9455, 0.7108], ["Dy", 0.7166, 0.8379, 0.8288], ["O", 0.1917, 0.829, 0.9602], ["O", 0.6222, 0.9427, 0.6906], ["O", 0.9855, 0.2833, 0.7766], ["O", 0.0083, 0.873, 0.6968], ["O", 0.9366, 0.4931, 0.7365], ["N", 0.4083, 0.4038, 0.9115], ["Dy", 0.624, 0.4863, 0.66], ["O", 0.3922, 0.7794, 0.7431], ["O", 0.0761, 0.661, 0.7927], ["O", 0.6814, 0.6205, 0.8508], ["O", 0.5049, 0.6355, 0.8106], ["O", 0.8388, 0.1909, 0.6223], ["O", 0.6272, 0.3883, 0.7028], ["N", 0.7044, 0.7229, 0.6668], ["Dy", 0.4866, 0.6498, 0.761], ["O", 0.4021, 0.0611, 0.6753], ["Dy", 0.5494, 0.9846, 0.7588], ["O", 0.6342, 0.3208, 0.9621], ["Dy", 0.1957, 0.1594, 0.9266], ["O", 0.5972, 0.287, 0.7857], ["O", 0.218, 0.166, 0.7918], ["O", 0.7275, 0.1655, 0.739], ["O", 0.6802, 0.7452, 0.9166], ["Dy", 0.2923, 0.4553, 0.6373], ["Dy", 0.8509, 0.0497, 0.7701], ["O", 0.6832, 0.0231, 0.8006], ["Dy", 0.4376, 0.2086, 0.8785], ["O", 0.0927, 0.3771, 0.9046], ["Dy", 0.2715, 0.126, 0.6542], ["N", 0.1419, 0.2777, 0.9588], ["Dy", 0.6135, 0.4715, 0.9351], ["Al", 0.3373, 0.9796, 0.9464], ["N", 0.284, 0.6875, 0.8432], ["Al", 0.0415, 0.0489, 0.6995], ["N", 0.1623, 0.8845, 0.6286], ["N", 0.4464, 0.4092, 0.7598], ["O", 0.2226, 0.1429, 0.7054], ["Al", 0.5681, 0.7245, 0.6433], ["O", 0.7413, 0.8805, 0.9648], ["O", 0.5891, 0.3258, 0.8429], ["Dy", 0.3874, 0.1696, 0.769], ["Al", 0.3274, 0.5876, 0.8189], ["Dy", 0.7356, 0.8035, 0.7121], ["N", 0.6146, 0.8624, 0.8677], ["Dy", 0.963, 0.2846, 0.9393], ["O", 0.1856, 0.3961, 0.7297], ["Dy", 0.6985, 0.4468, 0.7491], ["O", 0.4432, 0.079, 0.7338], ["O", 0.5192, 0.5607, 0.6228], ["N", 0.0082, 0.4815, 0.9584], ["N", 0.1891, 0.7231, 0.6966], ["N", 0.8327, 0.2492, 0.6808], ["Dy", 0.5267, 0.6324, 0.8834], ["O", 0.6367, 0.8838, 0.6248], ["Dy", 0.4193, 0.7536, 0.6966], ["Dy", 0.7954, 0.0488, 0.6571], ["O", 0.1046, 0.8893, 0.8341], ["Dy", 0.0812, 0.0661, 0.8274], ["O", 0.7637, 0.1016, 0.923], ["Dy", 0.5358, 0.8126, 0.9427], ["O", 0.2076, 0.1126, 0.8785], ["O", 0.3112, 0.1163, 0.9603], ["N", 0.447, 0.6203, 0.9691], ["Dy", 0.0218, 0.4513, 0.8077], ["O", 0.2718, 0.5775, 0.7822], ["N", 0.0071, 0.6576, 0.8905], ["O", 0.4128, 0.0026, 0.7911], ["O", 0.1957, 0.4061, 0.8225], ["O", 0.9268, 0.4288, 0.847], ["N", 0.4069, 0.0325, 0.9109], ["Dy", 0.9381, 0.8208, 0.6492], ["Dy", 0.2101, 0.3459, 0.7752], ["Dy", 0.4217, 0.8677, 0.8779], ["N", 0.8224, 0.6601, 0.9571], ["Dy", 0.3703, 0.3869, 0.7136], ["O", 0.674, 0.3689, 0.6271], ["Dy", 0.6217, 0.1791, 0.9295], ["O", 0.3003, 0.2531, 0.6179], ["N", 0.6611, 0.3606, 0.9025], ["Dy", 0.9408, 0.2957, 0.7227], ["Dy", 0.6084, 0.162, 0.6983], ["O", 0.1244, 0.8279, 0.7479], ["N", 0.9768, 0.946, 0.9209], ["O", 0.4895, 0.9824, 0.9622], ["O", 0.9094, 0.6014, 0.6603], ["Al", 0.8268, 0.8151, 0.9421], ["Dy", 0.1176, 0.5422, 0.8759], ["O", 0.6659, 0.8556, 0.7534], ["Dy", 0.8744, 0.3833, 0.6444], ["N", 0.8571, 0.8418, 0.6094], ["Dy", 0.946, 0.7666, 0.7775], ["O", 0.7629, 0.5741, 0.7891], ["Dy", 0.5912, 0.1445, 0.8198], ["N", 0.0951, 0.5001, 0.624], ["N", 0.9079, 0.9309, 0.7976], ["O", 0.4221, 0.0262, 0.8486], ["N", 0.3757, 0.6875, 0.9083], ["N", 0.381, 0.6711, 0.6525], ["O", 0.9091, 0.9533, 0.8581], ["Dy", 0.5803, 0.4704, 0.8122], ["O", 0.3859, 0.3738, 0.668], ["Dy", 0.052, 0.8835, 0.8804], ["Dy", 0.286, 0.4869, 0.9336], ["Dy", 0.0096, 0.6581, 0.9378], ["O", 0.8076, 0.6747, 0.7356], ["O", 0.0144, 0.0631, 0.6631]]}, "structure_after_r2scan": {"lattice_angstrom": [[9.567, 5.524, 0.0], [-9.567, 5.524, 0.0], [0.0, 0.0, 47.983]], "sites_fractional": [["Ga", 0.0215, 0.5097, 0.5883], ["Ga", 0.1666, 0.8511, 0.5896], ["Ga", 0.9845, 0.9816, 0.5837], ["Ga", 0.1597, 0.3246, 0.5794], ["Ga", 0.335, 0.6739, 0.5815], ["Ga", 0.328, 0.183, 0.585], ["Ga", 0.5096, 0.512, 0.585], ["Ga", 0.6944, 0.8468, 0.5899], ["Ga", 0.5031, 0.0053, 0.5798], ["Ga", 0.6687, 0.346, 0.5885], ["Ga", 0.8425, 0.6904, 0.5843], ["Ga", 0.8342, 0.1731, 0.5851], ["N", 0.1735, 0.6823, 0.5723], ["N", 0.338, 0.0147, 0.5736], ["N", 0.1537, 0.1565, 0.5697], ["N", 0.3313, 0.5006, 0.5733], ["N", 0.5042, 0.8376, 0.572], ["N", 0.503, 0.3422, 0.5723], ["N", 0.6662, 0.6722, 0.57], ["N", 0.834, 0.0124, 0.5702], ["N", 0.6674, 0.1776, 0.5725], ["N", 0.8434, 0.511, 0.5753], ["N", 0.0132, 0.8375, 0.5677], ["N", 0.0006, 0.3385, 0.5704], ["Ga", 0.1657, 0.6694, 0.5314], ["Ga", 0.3311, 0.0005, 0.5315], ["Ga", 0.164, 0.1629, 0.5296], ["Ga", 0.3345, 0.5006, 0.5302], ["Ga", 0.5025, 0.8337, 0.5307], ["Ga", 0.5017, 0.3347, 0.5314], ["Ga", 0.6674, 0.6683, 0.5306], ["Ga", 0.8328, 0.0008, 0.5307], ["Ga", 0.6683, 0.1699, 0.5309], ["Ga", 0.8355, 0.5026, 0.5329], ["Ga", 0.0016, 0.8335, 0.5293], ["Ga", 0.9983, 0.3338, 0.5302], ["N", 0.0, 0.5, 0.5173], ["N", 0.1667, 0.8333, 0.5173], ["N", 0.0, 0.0, 0.5173], ["N", 0.1667, 0.3333, 0.5173], ["N", 0.3333, 0.6667, 0.5173], ["N", 0.3333, 0.1667, 0.5173], ["N", 0.5, 0.5, 0.5173], ["N", 0.6667, 0.8333, 0.5173], ["N", 0.5, 0.0, 0.5173], ["N", 0.6667, 0.3333, 0.5173], ["N", 0.8333, 0.6667, 0.5173], ["N", 0.8333, 0.1667, 0.5173], ["Ga", 0.0, 0.5, 0.4765], ["Ga", 0.1667, 0.8333, 0.4765], ["Ga", 0.0, 0.0, 0.4765], ["Ga", 0.1667, 0.3333, 0.4765], ["Ga", 0.3333, 0.6667, 0.4765], ["Ga", 0.3333, 0.1667, 0.4765], ["Ga", 0.5, 0.5, 0.4765], ["Ga", 0.6667, 0.8333, 0.4765], ["Ga", 0.5, 0.0, 0.4765], ["Ga", 0.6667, 0.3333, 0.4765], ["Ga", 0.8333, 0.6667, 0.4765], ["Ga", 0.8333, 0.1667, 0.4765], ["N", 0.1667, 0.6667, 0.4631], ["N", 0.3333, 1.0, 0.4631], ["N", 0.1667, 0.1667, 0.4631], ["N", 0.3333, 0.5, 0.4631], ["N", 0.5, 0.8333, 0.4631], ["N", 0.5, 0.3333, 0.4631], ["N", 0.6667, 0.6667, 0.4631], ["N", 0.8333, 1.0, 0.4631], ["N", 0.6667, 0.1667, 0.4631], ["N", 0.8333, 0.5, 0.4631], ["N", 0.0, 0.8333, 0.4631], ["N", 1.0, 0.3333, 0.4631], ["Ga", 0.1667, 0.6667, 0.4224], ["Ga", 0.3333, 1.0, 0.4224], ["Ga", 0.1667, 0.1667, 0.4224], ["Ga", 0.3333, 0.5, 0.4224], ["Ga", 0.5, 0.8333, 0.4224], ["Ga", 0.5, 0.3333, 0.4224], ["Ga", 0.6667, 0.6667, 0.4224], ["Ga", 0.8333, 1.0, 0.4224], ["Ga", 0.6667, 0.1667, 0.4224], ["Ga", 0.8333, 0.5, 0.4224], ["Ga", 0.0, 0.8333, 0.4224], ["Ga", 1.0, 0.3333, 0.4224], ["N", 0.0, 0.5, 0.409], ["N", 0.1667, 0.8333, 0.409], ["N", 0.0, 0.0, 0.409], ["N", 0.1667, 0.3333, 0.409], ["N", 0.3333, 0.6667, 0.409], ["N", 0.3333, 0.1667, 0.409], ["N", 0.5, 0.5, 0.409], ["N", 0.6667, 0.8333, 0.409], ["N", 0.5, 0.0, 0.409], ["N", 0.6667, 0.3333, 0.409], ["N", 0.8333, 0.6667, 0.409], ["N", 0.8333, 0.1667, 0.409], ["Ga", 0.0, 0.5, 0.3682], ["Ga", 0.1667, 0.8333, 0.3682], ["Ga", 0.0, 0.0, 0.3682], ["Ga", 0.1667, 0.3333, 0.3682], ["Ga", 0.3333, 0.6667, 0.3682], ["Ga", 0.3333, 0.1667, 0.3682], ["Ga", 0.5, 0.5, 0.3682], ["Ga", 0.6667, 0.8333, 0.3682], ["Ga", 0.5, 0.0, 0.3682], ["Ga", 0.6667, 0.3333, 0.3682], ["Ga", 0.8333, 0.6667, 0.3682], ["Ga", 0.8333, 0.1667, 0.3682], ["N", 0.1667, 0.6667, 0.3549], ["N", 0.3333, 1.0, 0.3549], ["N", 0.1667, 0.1667, 0.3549], ["N", 0.3333, 0.5, 0.3549], ["N", 0.5, 0.8333, 0.3549], ["N", 0.5, 0.3333, 0.3549], ["N", 0.6667, 0.6667, 0.3549], ["N", 0.8333, 1.0, 0.3549], ["N", 0.6667, 0.1667, 0.3549], ["N", 0.8333, 0.5, 0.3549], ["N", 0.0, 0.8333, 0.3549], ["N", 1.0, 0.3333, 0.3549], ["H", 0.3333, 1.0, 0.3336], ["H", 0.1667, 0.1667, 0.3336], ["H", 0.3333, 0.5, 0.3336], ["H", 0.5, 0.8333, 0.3336], ["H", 0.6667, 0.6667, 0.3336], ["H", 0.6667, 0.1667, 0.3336], ["H", 0.8333, 0.5, 0.3336], ["H", 0.0, 0.8333, 0.3336], ["H", 1.0, 0.3333, 0.3336], ["Ga", 0.9987, 0.4905, 0.9967], ["Ga", 0.1699, 0.8254, 0.9991], ["Ga", 0.001, 0.9955, 0.0048], ["Ga", 0.1603, 0.3169, 0.997], ["Ga", 0.3397, 0.6514, 0.9993], ["Ga", 0.332, 0.1586, 0.9977], ["Ga", 0.4873, 0.5122, 0.9988], ["Ga", 0.6725, 0.8271, 0.0007], ["Ga", 0.4979, 0.9906, 0.0012], ["Ga", 0.6623, 0.3326, 0.999], ["Ga", 0.8266, 0.6538, 0.9963], ["Ga", 0.8321, 0.1636, 0.0084], ["N", 0.1706, 0.6594, 0.0118], ["N", 0.3334, 0.9946, 0.0134], ["N", 0.1686, 0.1578, 0.0137], ["N", 0.3159, 0.4804, 0.0158], ["N", 0.5046, 0.8285, 0.0136], ["N", 0.493, 0.3352, 0.0108], ["N", 0.667, 0.6603, 0.0137], ["N", 0.8357, 0.9977, 0.0153], ["N", 0.6628, 0.1627, 0.0132], ["N", 0.8326, 0.4937, 0.0126], ["N", 0.9988, 0.8251, 0.0115], ["N", 0.0006, 0.3276, 0.0138], ["Ga", 0.1676, 0.665, 0.0528], ["Ga", 0.3325, 0.9996, 0.0538], ["Ga", 0.1689, 0.1681, 0.0541], ["Ga", 0.3314, 0.4976, 0.0547], ["Ga", 0.5, 0.832, 0.054], ["Ga", 0.498, 0.3345, 0.0525], ["Ga", 0.6667, 0.6646, 0.0538], ["Ga", 0.833, 0.9982, 0.056], ["Ga", 0.6641, 0.1669, 0.0548], ["Ga", 0.8337, 0.4996, 0.053], ["Ga", 0.9996, 0.8301, 0.0536], ["Ga", 0.0037, 0.3363, 0.0544], ["N", 0.0, 0.5, 0.0675], ["N", 0.1667, 0.8333, 0.0675], ["N", 0.0, 0.0, 0.0675], ["N", 0.1667, 0.3333, 0.0675], ["N", 0.3333, 0.6667, 0.0675], ["N", 0.3333, 0.1667, 0.0675], ["N", 0.5, 0.5, 0.0675], ["N", 0.6667, 0.8333, 0.0675], ["N", 0.5, 0.0, 0.0675], ["N", 0.6667, 0.3333, 0.0675], ["N", 0.8333, 0.6667, 0.0675], ["N", 0.8333, 0.1667, 0.0675], ["Ga", 0.0, 0.5, 0.1083], ["Ga", 0.1667, 0.8333, 0.1083], ["Ga", 0.0, 0.0, 0.1083], ["Ga", 0.1667, 0.3333, 0.1083], ["Ga", 0.3333, 0.6667, 0.1083], ["Ga", 0.3333, 0.1667, 0.1083], ["Ga", 0.5, 0.5, 0.1083], ["Ga", 0.6667, 0.8333, 0.1083], ["Ga", 0.5, 0.0, 0.1083], ["Ga", 0.6667, 0.3333, 0.1083], ["Ga", 0.8333, 0.6667, 0.1083], ["Ga", 0.8333, 0.1667, 0.1083], ["N", 0.1667, 0.6667, 0.1216], ["N", 0.3333, 1.0, 0.1216], ["N", 0.1667, 0.1667, 0.1216], ["N", 0.3333, 0.5, 0.1216], ["N", 0.5, 0.8333, 0.1216], ["N", 0.5, 0.3333, 0.1216], ["N", 0.6667, 0.6667, 0.1216], ["N", 0.8333, 1.0, 0.1216], ["N", 0.6667, 0.1667, 0.1216], ["N", 0.8333, 0.5, 0.1216], ["N", 0.0, 0.8333, 0.1216], ["N", 1.0, 0.3333, 0.1216], ["Ga", 0.1667, 0.6667, 0.1624], ["Ga", 0.3333, 1.0, 0.1624], ["Ga", 0.1667, 0.1667, 0.1624], ["Ga", 0.3333, 0.5, 0.1624], ["Ga", 0.5, 0.8333, 0.1624], ["Ga", 0.5, 0.3333, 0.1624], ["Ga", 0.6667, 0.6667, 0.1624], ["Ga", 0.8333, 1.0, 0.1624], ["Ga", 0.6667, 0.1667, 0.1624], ["Ga", 0.8333, 0.5, 0.1624], ["Ga", 0.0, 0.8333, 0.1624], ["Ga", 1.0, 0.3333, 0.1624], ["N", 0.0, 0.5, 0.1757], ["N", 0.1667, 0.8333, 0.1757], ["N", 0.0, 0.0, 0.1757], ["N", 0.1667, 0.3333, 0.1757], ["N", 0.3333, 0.6667, 0.1757], ["N", 0.3333, 0.1667, 0.1757], ["N", 0.5, 0.5, 0.1757], ["N", 0.6667, 0.8333, 0.1757], ["N", 0.5, 0.0, 0.1757], ["N", 0.6667, 0.3333, 0.1757], ["N", 0.8333, 0.6667, 0.1757], ["N", 0.8333, 0.1667, 0.1757], ["Ga", 0.0, 0.5, 0.2165], ["Ga", 0.1667, 0.8333, 0.2165], ["Ga", 0.0, 0.0, 0.2165], ["Ga", 0.1667, 0.3333, 0.2165], ["Ga", 0.3333, 0.6667, 0.2165], ["Ga", 0.3333, 0.1667, 0.2165], ["Ga", 0.5, 0.5, 0.2165], ["Ga", 0.6667, 0.8333, 0.2165], ["Ga", 0.5, 0.0, 0.2165], ["Ga", 0.6667, 0.3333, 0.2165], ["Ga", 0.8333, 0.6667, 0.2165], ["Ga", 0.8333, 0.1667, 0.2165], ["N", 0.1667, 0.6667, 0.2298], ["N", 0.3333, 1.0, 0.2298], ["N", 0.1667, 0.1667, 0.2298], ["N", 0.3333, 0.5, 0.2298], ["N", 0.5, 0.8333, 0.2298], ["N", 0.5, 0.3333, 0.2298], ["N", 0.6667, 0.6667, 0.2298], ["N", 0.8333, 1.0, 0.2298], ["N", 0.6667, 0.1667, 0.2298], ["N", 0.8333, 0.5, 0.2298], ["N", 0.0, 0.8333, 0.2298], ["N", 1.0, 0.3333, 0.2298], ["H", 0.3333, 1.0, 0.2511], ["H", 0.1667, 0.1667, 0.2511], ["H", 0.3333, 0.5, 0.2511], ["H", 0.5, 0.8333, 0.2511], ["H", 0.6667, 0.6667, 0.2511], ["H", 0.6667, 0.1667, 0.2511], ["H", 0.8333, 0.5, 0.2511], ["H", 0.0, 0.8333, 0.2511], ["H", 1.0, 0.3333, 0.2511], ["Dy", 0.1981, 0.7129, 0.6477], ["Dy", 0.9553, 0.6439, 0.7053], ["Dy", 0.8017, 0.9551, 0.8938], ["O", 0.9131, 0.0521, 0.7224], ["Dy", 0.2507, 0.8257, 0.8169], ["O", 0.504, 0.6186, 0.7161], ["Dy", 0.1697, 0.6421, 0.7485], ["Dy", 0.7802, 0.4754, 0.8664], ["Dy", 0.2406, 0.9385, 0.7088], ["Dy", 0.7139, 0.7982, 0.8309], ["O", 0.1882, 0.8177, 0.9601], ["O", 0.6044, 0.9566, 0.6908], ["O", 0.9756, 0.2709, 0.7743], ["O", 0.9935, 0.8655, 0.6975], ["O", 0.9384, 0.4869, 0.7362], ["N", 0.4104, 0.3989, 0.9121], ["Dy", 0.6279, 0.4906, 0.6607], ["O", 0.3942, 0.7748, 0.7423], ["O", 0.0772, 0.6512, 0.7913], ["O", 0.6769, 0.5998, 0.8511], ["O", 0.5, 0.6161, 0.8106], ["O", 0.8345, 0.1886, 0.6228], ["O", 0.6104, 0.382, 0.7023], ["N", 0.6994, 0.7298, 0.6676], ["Dy", 0.4851, 0.6464, 0.7614], ["O", 0.3879, 0.0662, 0.6732], ["Dy", 0.5534, 0.9897, 0.7556], ["O", 0.6264, 0.3055, 0.9618], ["Dy", 0.1901, 0.1445, 0.9265], ["O", 0.5751, 0.2649, 0.7848], ["O", 0.185, 0.1375, 0.787], ["O", 0.7117, 0.2035, 0.7372], ["O", 0.6796, 0.7368, 0.9165], ["Dy", 0.2935, 0.4593, 0.6372], ["Dy", 0.8511, 0.0305, 0.7713], ["O", 0.6845, 0.0336, 0.7952], ["Dy", 0.4329, 0.1848, 0.8773], ["O", 0.0917, 0.3702, 0.9046], ["Dy", 0.2612, 0.1395, 0.6554], ["N", 0.135, 0.2658, 0.9591], ["Dy", 0.6154, 0.4562, 0.934], ["Al", 0.3345, 0.9672, 0.946], ["N", 0.2803, 0.6722, 0.843], ["Al", 0.0322, 0.0437, 0.6999], ["N", 0.1525, 0.8763, 0.6282], ["N", 0.4343, 0.3947, 0.7614], ["O", 0.2127, 0.1377, 0.7054], ["Al", 0.571, 0.7274, 0.6424], ["O", 0.7403, 0.8704, 0.9647], ["O", 0.5812, 0.3082, 0.8417], ["Dy", 0.3674, 0.1497, 0.7674], ["Al", 0.3226, 0.5719, 0.8185], ["Dy", 0.7408, 0.7887, 0.7137], ["N", 0.6133, 0.8457, 0.867], ["Dy", 0.9594, 0.2751, 0.9385], ["O", 0.1854, 0.3992, 0.7296], ["Dy", 0.7003, 0.4101, 0.7478], ["O", 0.4301, 0.0693, 0.7316], ["O", 0.5222, 0.5614, 0.6229], ["N", 0.9918, 0.4655, 0.9585], ["N", 0.1895, 0.7176, 0.6947], ["N", 0.8304, 0.251, 0.6806], ["Dy", 0.523, 0.6139, 0.8844], ["O", 0.6387, 0.8875, 0.6243], ["Dy", 0.4246, 0.7506, 0.6963], ["Dy", 0.7894, 0.0482, 0.6584], ["O", 0.1104, 0.8791, 0.8346], ["Dy", 0.0694, 0.0396, 0.8254], ["O", 0.7607, 0.0873, 0.9224], ["Dy", 0.5348, 0.8045, 0.9417], ["O", 0.207, 0.099, 0.8802], ["O", 0.3069, 0.1037, 0.96], ["N", 0.4416, 0.6155, 0.969], ["Dy", 0.0147, 0.4383, 0.8058], ["O", 0.2721, 0.5721, 0.782], ["N", 0.9978, 0.6388, 0.8902], ["O", 0.405, 0.9872, 0.7889], ["O", 0.1854, 0.392, 0.8206], ["O", 0.9235, 0.4139, 0.8458], ["N", 0.4048, 0.0143, 0.9105], ["Dy", 0.9347, 0.8182, 0.6496], ["Dy", 0.2034, 0.3362, 0.7743], ["Dy", 0.42, 0.8478, 0.8766], ["N", 0.8183, 0.6484, 0.9571], ["Dy", 0.3731, 0.3847, 0.7144], ["O", 0.6689, 0.3654, 0.6272], ["Dy", 0.6184, 0.1638, 0.929], ["O", 0.2871, 0.2598, 0.6166], ["N", 0.6554, 0.3405, 0.9015], ["Dy", 0.933, 0.288, 0.7234], ["Dy", 0.5964, 0.1631, 0.6956], ["O", 0.1122, 0.8078, 0.7448], ["N", 0.9758, 0.9331, 0.9213], ["O", 0.4862, 0.9714, 0.9624], ["O", 0.8795, 0.591, 0.6618], ["Al", 0.8243, 0.804, 0.9421], ["Dy", 0.1077, 0.5262, 0.8746], ["O", 0.6656, 0.8545, 0.7515], ["Dy", 0.8713, 0.3831, 0.6444], ["N", 0.8532, 0.8375, 0.6096], ["Dy", 0.9374, 0.7382, 0.7761], ["O", 0.766, 0.5383, 0.7887], ["Dy", 0.5806, 0.1287, 0.8178], ["N", 0.0952, 0.5005, 0.6243], ["N", 0.8922, 0.8969, 0.798], ["O", 0.4171, 0.008, 0.8478], ["N", 0.3789, 0.6758, 0.9082], ["N", 0.3864, 0.6783, 0.6508], ["O", 0.9074, 0.9291, 0.8584], ["Dy", 0.5731, 0.4461, 0.809], ["O", 0.3777, 0.372, 0.668], ["Dy", 0.0516, 0.8699, 0.8804], ["Dy", 0.2856, 0.476, 0.9333], ["Dy", 0.0058, 0.6472, 0.9373], ["O", 0.8021, 0.655, 0.736], ["O", 0.0084, 0.0592, 0.6634]]}, "definitions": "The barrier for holes is the channel's valence edge less the insulator's, and that for electrons is the insulator's conduction edge less the channel's. By our own rule, the glass's valence edge passes over one filled level for every 20 anions, which in oxides usually puts it 0.2 to 0.7 eV under the highest, and with nitrogen can put it further. Its conduction edge passes over up to as many empty levels that are spread over fewer than ten atoms.", "run_times": ["r²SCAN and HSE06 on the channel's crystal in our DFT code (4 atoms): 11 s on 16 vCPUs (Intel Xeon).", "melt, quench and vibrations of the glass with PET-MAD, 6 runs (99 atoms): 1,153 to 1,555 s each on 4 vCPUs (AMD EPYC).", "r²SCAN relaxation of the glass in our DFT code, 6 runs (99 atoms): 160 to 822 s each on 16 vCPUs (Intel Xeon).", "levels of the glass in our DFT code, once with HSE06 and twice with dielectric-dependent PBE0, 6 runs (99 atoms): 350 to 639 s each on 16 vCPUs (Intel Xeon).", "melt and quench of the insulator on the channel with PET-MAD, 10 runs (284 atoms): 993 to 1,616 s each on 16 vCPUs (AMD EPYC, Intel Xeon).", "r²SCAN relaxation of the stack in our DFT code, 10 runs (374 atoms): 540 to 2,486 s each on 16 vCPUs (Intel Xeon)."]}